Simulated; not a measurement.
{"formula": "KNiAs", "space_group": "C2/m", "property": "electric field gradients and quadrupole couplings", "method": {"name": "r²SCAN+rVV10", "program": "our DFT code", "known_error": "In our tests on 74 crystals, 83 quadrupole couplings of various elements lay typically 10% from the measured ones, and within 25% four times in five, though small ones can be far off."}, "notes": ["The gradients are for atoms at rest. Vzz is the tensor's principal value of largest size. A coupling is the size of eQVzz/h, for the isotope's tabulated quadrupole moment Q (Stone, IAEA, INDC(NDS)-0833, 2021).", "The gradient at Ni is less sure than the known error says. In our repeats of gradients over 0.3 × 10²¹ V/m² that passed our other checks, our DFT code's and VASP's sizes differed by over a quarter at 17 of 48 sites of Ni and 12 of 44 of Ir, against 4% of all others."], "caution": "Some of these results are doubtful; see the notes after them.", "structure": {"cell": {"a": 12.395, "b": 4.061, "c": 6.09, "beta": 106.81}, "sites": [["K", "4i", 0.1022, 0, 0.3062], ["Ni", "4i", 0.2085, 0, 0.888], ["As", "4i", 0.3706, 0, 0.1846]], "relaxed_in": "r²SCAN+rVV10", "starting_structure": "a calculated one from the Alexandria database"}, "values": {"sites": {"K": {"Vzz_1e21_V_per_m2": -1.34, "asymmetry": 0.83, "isotope": "39K", "quadrupole_coupling_size_MHz": 1.95, "highest_NQR_line_MHz": 1.08}, "Ni": {"Vzz_1e21_V_per_m2": 3.83, "asymmetry": 0.38, "isotope": "61Ni", "quadrupole_coupling_size_MHz": 15.0, "highest_NQR_line_MHz": 7.67}, "As": {"Vzz_1e21_V_per_m2": 10.6, "asymmetry": 0.9, "Vzz_axis": "along c", "isotope": "75As", "quadrupole_coupling_size_MHz": 79.9, "highest_NQR_line_MHz": 45.0}}}, "ground_state": {"method": "r²SCAN+rVV10", "program": "our DFT code", "energy_above_hull_meV_per_atom": 26, "magnetic_order": "none"}, "notes_on_the_results": {"notes": ["By Löwdin's projections, As's p orbital along the axis of Vzz holds 1.34 electrons, and the two across it 1.39 each on average. These counts move charge from anions to cations, so they compare only between sites with like neighbours, and to about 0.03 electron. In our tests an imbalance of under 0.2 electron followed the gradient poorly.", "At K and Ni, a coarser mesh of k-points may change the gradient by up to a quarter, or by 0.04 × 10²¹ V/m² where it is small.", "Where the asymmetry is near 1, Vzz's sign and axis say little."]}, "run_times": {"this_property": ["Our DFT code, r²SCAN+rVV10 single point with electric field gradients, 2 runs (6 atoms): 22 s (1,375 k-points) and 31 s (2,880 k-points) on 16 vCPUs (Intel Xeon).", "Our DFT code, r²SCAN+rVV10 single point (6 atoms, 640 k-points): 16 s on 16 vCPUs (Intel Xeon).", "Together these used 18 vCPU-minutes."]}}